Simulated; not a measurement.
{"material": "amorphous Ta₀.₈Mg₀.₂O₁.₃₄N₀.₅₇ on GaN", "family": "amorphous insulators on GaN and silicon carbide", "design": {"channel": "GaN", "host": "Ta", "guest": "Mg", "share": 0.2, "nitrogen": 0.3}, "what": "one periodic stack of amorphous Ta₀.₈Mg₀.₂O₁.₃₄N₀.₅₇ and GaN(0001), with two interfaces", "formula": "Ga120Mg8Ta30H18N144O56", "method": "Quenched from the melt with the learned potential PET-MAD, and partly relaxed in r²SCAN with the channel's inner planes held. The barriers use this stack's line-up, HSE06 edges for the channel, and dielectric-dependent PBE0 edges for the vibrating glass. The channel is two mirrored halves, whose backs are capped with hydrogen and face each other across a gap.", "check_against_measurements": {"summary": "Barriers for holes were compared with 18 photoemission values from three groups, mostly of simple oxides on GaN. A change of insulator within one group's values was 0.63 eV off, against 1.03 eV for predicting no change, but among the metal oxides alone it was hardly better than predicting no change. Barriers for electrons failed the same check (1.6 eV off, no better than no change), and oxynitrides, the interface's own dipole and the other properties are unchecked.", "properties": {"barrier for holes": {"bar": "missed, with an error in a change of 0.63 eV, where 0.5 was allowed and predicting no change gives 1.03", "least_change_taken_as_resolved": "0.65 eV"}}, "failed": {"barrier for electrons": "an error in a change of 1.63 eV, against a bar of 0.50 and 1.60 for predicting no change"}}, "known_limit": "Against 12 measured cases on GaN and SiC, ten of this method's conduction edges were within about 0.8 eV, as often high as low. MgO's was about 3 eV too low, and that of an oxide of Al and Ti 1.5 eV too high. So a change in the barrier for electrons between insulators was no better than predicting none.", "caveats": ["By our own rule, a cell is partly crystallised if its cations' strongest Bragg peak is over half a perfect crystal's. Glassy ones have 0.15 to 0.4 of it, and some lie between.", "The hybrid's gaps of these glasses can miss those of real films by about 2 eV either way. Silica's is 9.9 eV against a measured 8.9 (Afanas'ev and Stesmans, 2000), and MgO's barriers on GaN are 2.3 eV for holes and 0.1 for electrons, against a measured 1.2 and 2.8 (Supardan and colleagues, 2019)."], "against_photoemission": "This very pair wasn't compared. In the check's Ta₂O₅ on GaN, the insulator's conduction edge over the channel's valence edge is 0.78 eV above one group's measured value, and the barrier for holes is 0.44 eV above one group's measured value. Nitrogen moves the valence edge, and this design may miss by another amount.", "quench_ps": 13.8, "partly_crystallised": false, "strongest_bragg_peak_of_the_cations": 0.387, "barriers_ev": {"electrons": 1.286, "holes": -0.527}, "r2scan_gap_at_one_k_point_ev": 1.707, "largest_force_left_ev_angstrom": 0.079, "structure_from_learned_potential": {"lattice_angstrom": [[9.567, 5.524, 0.0], [-9.567, 5.524, 0.0], [0.0, 0.0, 46.459]], "sites_fractional": [["Ga", 0.9993, 0.5026, 0.6051], ["Ga", 0.1655, 0.8367, 0.6021], ["Ga", 0.9995, 0.0056, 0.6039], ["Ga", 0.1689, 0.3382, 0.6026], ["Ga", 0.3338, 0.6723, 0.6029], ["Ga", 0.3325, 0.1693, 0.602], ["Ga", 0.4996, 0.5028, 0.602], ["Ga", 0.6683, 0.8387, 0.6056], ["Ga", 0.497, 0.0018, 0.6037], ["Ga", 0.6648, 0.3363, 0.6021], ["Ga", 0.832, 0.6694, 0.6033], ["Ga", 0.8302, 0.1686, 0.6029], ["N", 0.1638, 0.6685, 0.5896], ["N", 0.3316, 0.0023, 0.5891], ["N", 0.1659, 0.1696, 0.5895], ["N", 0.3338, 0.5051, 0.5894], ["N", 0.5016, 0.8377, 0.59], ["N", 0.4988, 0.3353, 0.589], ["N", 0.6665, 0.671, 0.5904], ["N", 0.8339, 0.0039, 0.59], ["N", 0.6637, 0.169, 0.5894], ["N", 0.8333, 0.5021, 0.59], ["N", 0.9984, 0.8379, 0.5906], ["N", 0.9996, 0.3364, 0.5909], ["Ga", 0.1661, 0.6664, 0.5478], ["Ga", 0.3336, 0.0002, 0.5475], ["Ga", 0.1663, 0.1667, 0.5476], ["Ga", 0.3334, 0.5008, 0.5475], ["Ga", 0.5007, 0.834, 0.5482], ["Ga", 0.4999, 0.3334, 0.5473], ["Ga", 0.6668, 0.6679, 0.5482], ["Ga", 0.8331, 0.0, 0.5481], ["Ga", 0.666, 0.1666, 0.5477], ["Ga", 0.8339, 0.5004, 0.548], ["Ga", 0.9997, 0.8341, 0.548], ["Ga", 0.9998, 0.334, 0.5482], ["N", 0.0, 0.5, 0.5342], ["N", 0.1667, 0.8333, 0.5342], ["N", 0.0, 0.0, 0.5342], ["N", 0.1667, 0.3333, 0.5342], ["N", 0.3333, 0.6667, 0.5342], ["N", 0.3333, 0.1667, 0.5342], ["N", 0.5, 0.5, 0.5342], ["N", 0.6667, 0.8333, 0.5342], ["N", 0.5, 0.0, 0.5342], ["N", 0.6667, 0.3333, 0.5342], ["N", 0.8333, 0.6667, 0.5342], ["N", 0.8333, 0.1667, 0.5342], ["Ga", 0.0, 0.5, 0.4921], ["Ga", 0.1667, 0.8333, 0.4921], ["Ga", 0.0, 0.0, 0.4921], ["Ga", 0.1667, 0.3333, 0.4921], ["Ga", 0.3333, 0.6667, 0.4921], ["Ga", 0.3333, 0.1667, 0.4921], ["Ga", 0.5, 0.5, 0.4921], ["Ga", 0.6667, 0.8333, 0.4921], ["Ga", 0.5, 0.0, 0.4921], ["Ga", 0.6667, 0.3333, 0.4921], ["Ga", 0.8333, 0.6667, 0.4921], ["Ga", 0.8333, 0.1667, 0.4921], ["N", 0.1667, 0.6667, 0.4783], ["N", 0.3333, 1.0, 0.4783], ["N", 0.1667, 0.1667, 0.4783], ["N", 0.3333, 0.5, 0.4783], ["N", 0.5, 0.8333, 0.4783], ["N", 0.5, 0.3333, 0.4783], ["N", 0.6667, 0.6667, 0.4783], ["N", 0.8333, 1.0, 0.4783], ["N", 0.6667, 0.1667, 0.4783], ["N", 0.8333, 0.5, 0.4783], ["N", 0.0, 0.8333, 0.4783], ["N", 1.0, 0.3333, 0.4783], ["Ga", 0.1667, 0.6667, 0.4362], ["Ga", 0.3333, 1.0, 0.4362], ["Ga", 0.1667, 0.1667, 0.4362], ["Ga", 0.3333, 0.5, 0.4362], ["Ga", 0.5, 0.8333, 0.4362], ["Ga", 0.5, 0.3333, 0.4362], ["Ga", 0.6667, 0.6667, 0.4362], ["Ga", 0.8333, 1.0, 0.4362], ["Ga", 0.6667, 0.1667, 0.4362], ["Ga", 0.8333, 0.5, 0.4362], ["Ga", 0.0, 0.8333, 0.4362], ["Ga", 1.0, 0.3333, 0.4362], ["N", 0.0, 0.5, 0.4224], ["N", 0.1667, 0.8333, 0.4224], ["N", 0.0, 0.0, 0.4224], ["N", 0.1667, 0.3333, 0.4224], ["N", 0.3333, 0.6667, 0.4224], ["N", 0.3333, 0.1667, 0.4224], ["N", 0.5, 0.5, 0.4224], ["N", 0.6667, 0.8333, 0.4224], ["N", 0.5, 0.0, 0.4224], ["N", 0.6667, 0.3333, 0.4224], ["N", 0.8333, 0.6667, 0.4224], ["N", 0.8333, 0.1667, 0.4224], ["Ga", 0.0, 0.5, 0.3803], ["Ga", 0.1667, 0.8333, 0.3803], ["Ga", 0.0, 0.0, 0.3803], ["Ga", 0.1667, 0.3333, 0.3803], ["Ga", 0.3333, 0.6667, 0.3803], ["Ga", 0.3333, 0.1667, 0.3803], ["Ga", 0.5, 0.5, 0.3803], ["Ga", 0.6667, 0.8333, 0.3803], ["Ga", 0.5, 0.0, 0.3803], ["Ga", 0.6667, 0.3333, 0.3803], ["Ga", 0.8333, 0.6667, 0.3803], ["Ga", 0.8333, 0.1667, 0.3803], ["N", 0.1667, 0.6667, 0.3665], ["N", 0.3333, 1.0, 0.3665], ["N", 0.1667, 0.1667, 0.3665], ["N", 0.3333, 0.5, 0.3665], ["N", 0.5, 0.8333, 0.3665], ["N", 0.5, 0.3333, 0.3665], ["N", 0.6667, 0.6667, 0.3665], ["N", 0.8333, 1.0, 0.3665], ["N", 0.6667, 0.1667, 0.3665], ["N", 0.8333, 0.5, 0.3665], ["N", 0.0, 0.8333, 0.3665], ["N", 1.0, 0.3333, 0.3665], ["H", 0.3333, 1.0, 0.3446], ["H", 0.1667, 0.1667, 0.3446], ["H", 0.3333, 0.5, 0.3446], ["H", 0.5, 0.8333, 0.3446], ["H", 0.6667, 0.6667, 0.3446], ["H", 0.6667, 0.1667, 0.3446], ["H", 0.8333, 0.5, 0.3446], ["H", 0.0, 0.8333, 0.3446], ["H", 1.0, 0.3333, 0.3446], ["Ga", 0.0028, 0.5052, 0.0067], ["Ga", 0.1741, 0.8486, 0.9989], ["Ga", 0.002, 0.0089, 0.9989], ["Ga", 0.1734, 0.3369, 0.0011], ["Ga", 0.3388, 0.6714, 0.9983], ["Ga", 0.3391, 0.1733, 0.0032], ["Ga", 0.5052, 0.5014, 0.9995], ["Ga", 0.6649, 0.8322, 0.9995], ["Ga", 0.5068, 0.0124, 0.9976], ["Ga", 0.671, 0.3377, 0.0034], ["Ga", 0.8377, 0.6745, 0.0031], ["Ga", 0.8332, 0.1668, 0.0007], ["N", 0.1712, 0.6751, 0.0115], ["N", 0.341, 0.0062, 0.0148], ["N", 0.1682, 0.1693, 0.0149], ["N", 0.3389, 0.5058, 0.0136], ["N", 0.5006, 0.8412, 0.0123], ["N", 0.5065, 0.3401, 0.0158], ["N", 0.6676, 0.6685, 0.0148], ["N", 0.8315, 0.9998, 0.0135], ["N", 0.6717, 0.1707, 0.015], ["N", 0.839, 0.5074, 0.0159], ["N", 0.0058, 0.8433, 0.0131], ["N", 0.0033, 0.3365, 0.0131], ["Ga", 0.1698, 0.6701, 0.0559], ["Ga", 0.3354, 0.0009, 0.0561], ["Ga", 0.1664, 0.1662, 0.0564], ["Ga", 0.3349, 0.5012, 0.0556], ["Ga", 0.5005, 0.8353, 0.0549], ["Ga", 0.5005, 0.3347, 0.057], ["Ga", 0.6657, 0.6667, 0.0563], ["Ga", 0.8328, 0.999, 0.0556], ["Ga", 0.6663, 0.1657, 0.0563], ["Ga", 0.8328, 0.5007, 0.0577], ["Ga", 0.0017, 0.8358, 0.0557], ["Ga", 0.0002, 0.3319, 0.0565], ["N", 0.0, 0.5, 0.0697], ["N", 0.1667, 0.8333, 0.0697], ["N", 0.0, 0.0, 0.0697], ["N", 0.1667, 0.3333, 0.0697], ["N", 0.3333, 0.6667, 0.0697], ["N", 0.3333, 0.1667, 0.0697], ["N", 0.5, 0.5, 0.0697], ["N", 0.6667, 0.8333, 0.0697], ["N", 0.5, 0.0, 0.0697], ["N", 0.6667, 0.3333, 0.0697], ["N", 0.8333, 0.6667, 0.0697], ["N", 0.8333, 0.1667, 0.0697], ["Ga", 0.0, 0.5, 0.1118], ["Ga", 0.1667, 0.8333, 0.1118], ["Ga", 0.0, 0.0, 0.1118], ["Ga", 0.1667, 0.3333, 0.1118], ["Ga", 0.3333, 0.6667, 0.1118], ["Ga", 0.3333, 0.1667, 0.1118], ["Ga", 0.5, 0.5, 0.1118], ["Ga", 0.6667, 0.8333, 0.1118], ["Ga", 0.5, 0.0, 0.1118], ["Ga", 0.6667, 0.3333, 0.1118], ["Ga", 0.8333, 0.6667, 0.1118], ["Ga", 0.8333, 0.1667, 0.1118], ["N", 0.1667, 0.6667, 0.1256], ["N", 0.3333, 1.0, 0.1256], ["N", 0.1667, 0.1667, 0.1256], ["N", 0.3333, 0.5, 0.1256], ["N", 0.5, 0.8333, 0.1256], ["N", 0.5, 0.3333, 0.1256], ["N", 0.6667, 0.6667, 0.1256], ["N", 0.8333, 1.0, 0.1256], ["N", 0.6667, 0.1667, 0.1256], ["N", 0.8333, 0.5, 0.1256], ["N", 0.0, 0.8333, 0.1256], ["N", 1.0, 0.3333, 0.1256], ["Ga", 0.1667, 0.6667, 0.1677], ["Ga", 0.3333, 1.0, 0.1677], ["Ga", 0.1667, 0.1667, 0.1677], ["Ga", 0.3333, 0.5, 0.1677], ["Ga", 0.5, 0.8333, 0.1677], ["Ga", 0.5, 0.3333, 0.1677], ["Ga", 0.6667, 0.6667, 0.1677], ["Ga", 0.8333, 1.0, 0.1677], ["Ga", 0.6667, 0.1667, 0.1677], ["Ga", 0.8333, 0.5, 0.1677], ["Ga", 0.0, 0.8333, 0.1677], ["Ga", 1.0, 0.3333, 0.1677], ["N", 0.0, 0.5, 0.1815], ["N", 0.1667, 0.8333, 0.1815], ["N", 0.0, 0.0, 0.1815], ["N", 0.1667, 0.3333, 0.1815], ["N", 0.3333, 0.6667, 0.1815], ["N", 0.3333, 0.1667, 0.1815], ["N", 0.5, 0.5, 0.1815], ["N", 0.6667, 0.8333, 0.1815], ["N", 0.5, 0.0, 0.1815], ["N", 0.6667, 0.3333, 0.1815], ["N", 0.8333, 0.6667, 0.1815], ["N", 0.8333, 0.1667, 0.1815], ["Ga", 0.0, 0.5, 0.2236], ["Ga", 0.1667, 0.8333, 0.2236], ["Ga", 0.0, 0.0, 0.2236], ["Ga", 0.1667, 0.3333, 0.2236], ["Ga", 0.3333, 0.6667, 0.2236], ["Ga", 0.3333, 0.1667, 0.2236], ["Ga", 0.5, 0.5, 0.2236], ["Ga", 0.6667, 0.8333, 0.2236], ["Ga", 0.5, 0.0, 0.2236], ["Ga", 0.6667, 0.3333, 0.2236], ["Ga", 0.8333, 0.6667, 0.2236], ["Ga", 0.8333, 0.1667, 0.2236], ["N", 0.1667, 0.6667, 0.2374], ["N", 0.3333, 1.0, 0.2374], ["N", 0.1667, 0.1667, 0.2374], ["N", 0.3333, 0.5, 0.2374], ["N", 0.5, 0.8333, 0.2374], ["N", 0.5, 0.3333, 0.2374], ["N", 0.6667, 0.6667, 0.2374], ["N", 0.8333, 1.0, 0.2374], ["N", 0.6667, 0.1667, 0.2374], ["N", 0.8333, 0.5, 0.2374], ["N", 0.0, 0.8333, 0.2374], ["N", 1.0, 0.3333, 0.2374], ["H", 0.3333, 1.0, 0.2593], ["H", 0.1667, 0.1667, 0.2593], ["H", 0.3333, 0.5, 0.2593], ["H", 0.5, 0.8333, 0.2593], ["H", 0.6667, 0.6667, 0.2593], ["H", 0.6667, 0.1667, 0.2593], ["H", 0.8333, 0.5, 0.2593], ["H", 0.0, 0.8333, 0.2593], ["H", 1.0, 0.3333, 0.2593], ["Ta", 0.3128, 0.3155, 0.9369], ["Ta", 0.3223, 0.0019, 0.6677], ["O", 0.6302, 0.7851, 0.9614], ["Ta", 0.1451, 0.1843, 0.6679], ["N", 0.0087, 0.2026, 0.6896], ["N", 0.7143, 0.2702, 0.8455], ["N", 0.2901, 0.9465, 0.7946], ["N", 0.3159, 0.8882, 0.9099], ["O", 0.5171, 0.8644, 0.7965], ["Ta", 0.8822, 0.9095, 0.7469], ["O", 0.1888, 0.3406, 0.6425], ["O", 0.2254, 0.5044, 0.7605], ["O", 0.3091, 0.1647, 0.9145], ["N", 0.9773, 0.3835, 0.7343], ["O", 0.0702, 0.7381, 0.8643], ["O", 0.4146, 0.7624, 0.7403], ["Ta", 0.9385, 0.1268, 0.9301], ["O", 0.9524, 0.6133, 0.698], ["O", 0.2067, 0.5773, 0.8901], ["O", 0.0257, 0.6482, 0.9248], ["Mg", 0.5128, 0.7162, 0.7699], ["O", 0.504, 0.575, 0.7976], ["N", 0.4139, 0.9172, 0.8518], ["Ta", 0.6932, 0.2192, 0.9368], ["Ta", 0.6948, 0.5427, 0.9396], ["O", 0.9921, 0.7739, 0.8109], ["O", 0.6301, 0.1704, 0.7859], ["O", 0.8537, 0.8183, 0.8624], ["O", 0.3175, 0.4316, 0.8491], ["N", 0.5228, 0.7925, 0.9044], ["Ta", 0.3548, 0.8295, 0.8157], ["N", 0.0003, 0.5245, 0.6466], ["Ta", 0.446, 0.1415, 0.7844], ["O", 0.0078, 0.0382, 0.6441], ["Ta", 0.6459, 0.6663, 0.7055], ["Mg", 0.9111, 0.5662, 0.7413], ["O", 0.4933, 0.1774, 0.685], ["N", 0.723, 0.5548, 0.8214], ["O", 0.8324, 0.1242, 0.8184], ["N", 0.486, 0.0135, 0.6446], ["O", 0.8806, 0.731, 0.7564], ["Mg", 0.7158, 0.0214, 0.7861], ["N", 0.6551, 0.5007, 0.6898], ["O", 0.7113, 0.4016, 0.9171], ["O", 0.8376, 0.2142, 0.9099], ["N", 0.0828, 0.9815, 0.7551], ["Ta", 0.1522, 0.7134, 0.8976], ["N", 0.5275, 0.0692, 0.9574], ["Mg", 0.2393, 0.1284, 0.7303], ["O", 0.5132, 0.3705, 0.8651], ["Ta", 0.2142, 0.4148, 0.8819], ["O", 0.8318, 0.6627, 0.9638], ["O", 0.8366, 0.6586, 0.6429], ["O", 0.1817, 0.8489, 0.6429], ["O", 0.3452, 0.6552, 0.9587], ["Ta", 0.6533, 0.3423, 0.8765], ["O", 0.0977, 0.3155, 0.7974], ["O", 0.9205, 0.444, 0.8094], ["Ta", 0.5015, 0.9533, 0.8869], ["Ta", 0.5181, 0.5027, 0.832], ["Ta", 0.6936, 0.8242, 0.8824], ["O", 0.3605, 0.202, 0.9645], ["O", 0.2003, 0.058, 0.6894], ["Ta", 0.0822, 0.4452, 0.8212], ["O", 0.7093, 0.3628, 0.9649], ["O", 0.8996, 0.1004, 0.7568], ["O", 0.8096, 0.5302, 0.8718], ["N", 0.8068, 0.8544, 0.7077], ["N", 0.3232, 0.6752, 0.6435], ["N", 0.5018, 0.3074, 0.8066], ["O", 0.4986, 0.6677, 0.6873], ["O", 0.187, 0.3298, 0.9619], ["O", 0.6778, 0.858, 0.6442], ["O", 0.5863, 0.6166, 0.7423], ["Ta", 0.8927, 0.6906, 0.846], ["O", 0.799, 0.1658, 0.6422], ["Ta", 0.1773, 0.6715, 0.6644], ["O", 0.3259, 0.165, 0.6423], ["O", 0.6767, 0.6614, 0.9136], ["Ta", 0.6556, 0.1485, 0.667], ["Mg", 0.6999, 0.6192, 0.7772], ["O", 0.3372, 0.3348, 0.6859], ["Ta", 0.9929, 0.3685, 0.695], ["N", 0.0275, 0.339, 0.8581], ["Mg", 0.8247, 0.9875, 0.6712], ["Ta", 0.2323, 0.6348, 0.7357], ["Ta", 0.062, 0.2902, 0.7571], ["Ta", 0.824, 0.1825, 0.8537], ["O", 0.1891, 0.2667, 0.7384], ["N", 0.3673, 0.4745, 0.9113], ["N", 0.1204, 0.7067, 0.7529], ["Ta", 0.3527, 0.04, 0.9369], ["O", 0.6579, 0.0136, 0.6889], ["O", 0.6568, 0.346, 0.6432], ["N", 0.2267, 0.6339, 0.8208], ["O", 0.5842, 0.6662, 0.8554], ["O", 0.1147, 0.2456, 0.909], ["O", 0.4107, 0.1711, 0.7481], ["Mg", 0.3397, 0.5128, 0.6654], ["Ta", 0.8353, 0.5257, 0.6675], ["O", 0.8239, 0.1695, 0.9604], ["O", 0.7323, 0.8465, 0.7739], ["Ta", 0.7107, 0.3795, 0.804], ["O", 0.2129, 0.9171, 0.9618], ["N", 0.5115, 0.4842, 0.9573], ["Ta", 0.4877, 0.662, 0.9358], ["N", 0.5665, 0.1503, 0.9018], ["O", 0.7494, 0.4586, 0.7673], ["N", 0.6956, 0.9892, 0.869], ["O", 0.8014, 0.3321, 0.6857], ["O", 0.2932, 0.8455, 0.6901], ["Mg", 0.5134, 0.8323, 0.6655], ["O", 0.9911, 0.0533, 0.961], ["Ta", 0.096, 0.8385, 0.7755], ["O", 0.8452, 0.9627, 0.9107], ["O", 0.4846, 0.475, 0.6414], ["N", 0.1835, 0.5456, 0.6945], ["Ta", 0.5029, 0.3546, 0.6687]]}, "structure_after_r2scan": {"lattice_angstrom": [[9.567, 5.524, 0.0], [-9.567, 5.524, 0.0], [0.0, 0.0, 46.459]], "sites_fractional": [["Ga", 0.9981, 0.5009, 0.6055], ["Ga", 0.165, 0.8346, 0.6023], ["Ga", 0.9987, 0.0035, 0.6042], ["Ga", 0.1676, 0.3352, 0.603], ["Ga", 0.3327, 0.6695, 0.6032], ["Ga", 0.3316, 0.1666, 0.6021], ["Ga", 0.4988, 0.5, 0.6022], ["Ga", 0.6684, 0.8368, 0.6059], ["Ga", 0.4964, 0.9995, 0.604], ["Ga", 0.6643, 0.3341, 0.6024], ["Ga", 0.8313, 0.6672, 0.6041], ["Ga", 0.8291, 0.167, 0.6029], ["N", 0.1632, 0.6668, 0.5897], ["N", 0.3311, 0.0001, 0.5891], ["N", 0.1653, 0.1675, 0.5896], ["N", 0.3327, 0.5023, 0.5895], ["N", 0.5011, 0.8354, 0.5902], ["N", 0.4982, 0.3328, 0.589], ["N", 0.6662, 0.6687, 0.5906], ["N", 0.8337, 0.0026, 0.5901], ["N", 0.6625, 0.167, 0.5894], ["N", 0.8325, 0.5005, 0.5901], ["N", 0.9976, 0.8357, 0.5908], ["N", 0.9991, 0.335, 0.5909], ["Ga", 0.166, 0.6662, 0.548], ["Ga", 0.3336, 1.0, 0.5476], ["Ga", 0.1662, 0.1666, 0.5478], ["Ga", 0.3332, 0.5005, 0.5478], ["Ga", 0.5007, 0.8338, 0.5484], ["Ga", 0.4999, 0.3332, 0.5474], ["Ga", 0.6669, 0.6677, 0.5484], ["Ga", 0.8331, 0.9999, 0.5483], ["Ga", 0.6657, 0.1664, 0.5478], ["Ga", 0.8338, 0.5003, 0.5482], ["Ga", 0.9995, 0.8338, 0.5483], ["Ga", 0.9999, 0.334, 0.5485], ["N", 0.0, 0.5, 0.5342], ["N", 0.1667, 0.8333, 0.5342], ["N", 0.0, 0.0, 0.5342], ["N", 0.1667, 0.3333, 0.5342], ["N", 0.3333, 0.6667, 0.5342], ["N", 0.3333, 0.1667, 0.5342], ["N", 0.5, 0.5, 0.5342], ["N", 0.6667, 0.8333, 0.5342], ["N", 0.5, 0.0, 0.5342], ["N", 0.6667, 0.3333, 0.5342], ["N", 0.8333, 0.6667, 0.5342], ["N", 0.8333, 0.1667, 0.5342], ["Ga", 0.0, 0.5, 0.4921], ["Ga", 0.1667, 0.8333, 0.4921], ["Ga", 0.0, 0.0, 0.4921], ["Ga", 0.1667, 0.3333, 0.4921], ["Ga", 0.3333, 0.6667, 0.4921], ["Ga", 0.3333, 0.1667, 0.4921], ["Ga", 0.5, 0.5, 0.4921], ["Ga", 0.6667, 0.8333, 0.4921], ["Ga", 0.5, 0.0, 0.4921], ["Ga", 0.6667, 0.3333, 0.4921], ["Ga", 0.8333, 0.6667, 0.4921], ["Ga", 0.8333, 0.1667, 0.4921], ["N", 0.1667, 0.6667, 0.4783], ["N", 0.3333, 1.0, 0.4783], ["N", 0.1667, 0.1667, 0.4783], ["N", 0.3333, 0.5, 0.4783], ["N", 0.5, 0.8333, 0.4783], ["N", 0.5, 0.3333, 0.4783], ["N", 0.6667, 0.6667, 0.4783], ["N", 0.8333, 1.0, 0.4783], ["N", 0.6667, 0.1667, 0.4783], ["N", 0.8333, 0.5, 0.4783], ["N", 0.0, 0.8333, 0.4783], ["N", 1.0, 0.3333, 0.4783], ["Ga", 0.1667, 0.6667, 0.4362], ["Ga", 0.3333, 1.0, 0.4362], ["Ga", 0.1667, 0.1667, 0.4362], ["Ga", 0.3333, 0.5, 0.4362], ["Ga", 0.5, 0.8333, 0.4362], ["Ga", 0.5, 0.3333, 0.4362], ["Ga", 0.6667, 0.6667, 0.4362], ["Ga", 0.8333, 1.0, 0.4362], ["Ga", 0.6667, 0.1667, 0.4362], ["Ga", 0.8333, 0.5, 0.4362], ["Ga", 0.0, 0.8333, 0.4362], ["Ga", 1.0, 0.3333, 0.4362], ["N", 0.0, 0.5, 0.4224], ["N", 0.1667, 0.8333, 0.4224], ["N", 0.0, 0.0, 0.4224], ["N", 0.1667, 0.3333, 0.4224], ["N", 0.3333, 0.6667, 0.4224], ["N", 0.3333, 0.1667, 0.4224], ["N", 0.5, 0.5, 0.4224], ["N", 0.6667, 0.8333, 0.4224], ["N", 0.5, 0.0, 0.4224], ["N", 0.6667, 0.3333, 0.4224], ["N", 0.8333, 0.6667, 0.4224], ["N", 0.8333, 0.1667, 0.4224], ["Ga", 0.0, 0.5, 0.3803], ["Ga", 0.1667, 0.8333, 0.3803], ["Ga", 0.0, 0.0, 0.3803], ["Ga", 0.1667, 0.3333, 0.3803], ["Ga", 0.3333, 0.6667, 0.3803], ["Ga", 0.3333, 0.1667, 0.3803], ["Ga", 0.5, 0.5, 0.3803], ["Ga", 0.6667, 0.8333, 0.3803], ["Ga", 0.5, 0.0, 0.3803], ["Ga", 0.6667, 0.3333, 0.3803], ["Ga", 0.8333, 0.6667, 0.3803], ["Ga", 0.8333, 0.1667, 0.3803], ["N", 0.1667, 0.6667, 0.3665], ["N", 0.3333, 1.0, 0.3665], ["N", 0.1667, 0.1667, 0.3665], ["N", 0.3333, 0.5, 0.3665], ["N", 0.5, 0.8333, 0.3665], ["N", 0.5, 0.3333, 0.3665], ["N", 0.6667, 0.6667, 0.3665], ["N", 0.8333, 1.0, 0.3665], ["N", 0.6667, 0.1667, 0.3665], ["N", 0.8333, 0.5, 0.3665], ["N", 0.0, 0.8333, 0.3665], ["N", 1.0, 0.3333, 0.3665], ["H", 0.3333, 1.0, 0.3446], ["H", 0.1667, 0.1667, 0.3446], ["H", 0.3333, 0.5, 0.3446], ["H", 0.5, 0.8333, 0.3446], ["H", 0.6667, 0.6667, 0.3446], ["H", 0.6667, 0.1667, 0.3446], ["H", 0.8333, 0.5, 0.3446], ["H", 0.0, 0.8333, 0.3446], ["H", 1.0, 0.3333, 0.3446], ["Ga", 0.9996, 0.4998, 0.0048], ["Ga", 0.1708, 0.8411, 0.9992], ["Ga", 0.9994, 0.0019, 0.9987], ["Ga", 0.171, 0.3307, 0.001], ["Ga", 0.3351, 0.6633, 0.9981], ["Ga", 0.3377, 0.1668, 0.0024], ["Ga", 0.503, 0.4949, 0.9996], ["Ga", 0.661, 0.8242, 0.9987], ["Ga", 0.5028, 0.0042, 0.9986], ["Ga", 0.6718, 0.3316, 0.0025], ["Ga", 0.8346, 0.6677, 0.002], ["Ga", 0.8303, 0.1598, 0.9999], ["N", 0.1687, 0.6686, 0.0118], ["N", 0.3377, 0.0004, 0.015], ["N", 0.1666, 0.1629, 0.0147], ["N", 0.3366, 0.4991, 0.0138], ["N", 0.4976, 0.8332, 0.0124], ["N", 0.506, 0.3333, 0.0153], ["N", 0.666, 0.6631, 0.0147], ["N", 0.8286, 0.9933, 0.0133], ["N", 0.6699, 0.1644, 0.015], ["N", 0.8372, 0.5021, 0.0157], ["N", 0.0021, 0.8363, 0.013], ["N", 0.0004, 0.3311, 0.0126], ["Ga", 0.1689, 0.6688, 0.0555], ["Ga", 0.3348, 0.0004, 0.0561], ["Ga", 0.1663, 0.1654, 0.0561], ["Ga", 0.3346, 0.5004, 0.0556], ["Ga", 0.5001, 0.834, 0.0548], ["Ga", 0.5007, 0.334, 0.0565], ["Ga", 0.6659, 0.6663, 0.056], ["Ga", 0.8322, 0.9982, 0.0553], ["Ga", 0.6664, 0.1654, 0.0562], ["Ga", 0.8328, 0.5004, 0.0572], ["Ga", 0.0007, 0.8347, 0.0554], ["Ga", 0.9997, 0.3316, 0.056], ["N", 0.0, 0.5, 0.0697], ["N", 0.1667, 0.8333, 0.0697], ["N", 0.0, 0.0, 0.0697], ["N", 0.1667, 0.3333, 0.0697], ["N", 0.3333, 0.6667, 0.0697], ["N", 0.3333, 0.1667, 0.0697], ["N", 0.5, 0.5, 0.0697], ["N", 0.6667, 0.8333, 0.0697], ["N", 0.5, 0.0, 0.0697], ["N", 0.6667, 0.3333, 0.0697], ["N", 0.8333, 0.6667, 0.0697], ["N", 0.8333, 0.1667, 0.0697], ["Ga", 0.0, 0.5, 0.1118], ["Ga", 0.1667, 0.8333, 0.1118], ["Ga", 0.0, 0.0, 0.1118], ["Ga", 0.1667, 0.3333, 0.1118], ["Ga", 0.3333, 0.6667, 0.1118], ["Ga", 0.3333, 0.1667, 0.1118], ["Ga", 0.5, 0.5, 0.1118], ["Ga", 0.6667, 0.8333, 0.1118], ["Ga", 0.5, 0.0, 0.1118], ["Ga", 0.6667, 0.3333, 0.1118], ["Ga", 0.8333, 0.6667, 0.1118], ["Ga", 0.8333, 0.1667, 0.1118], ["N", 0.1667, 0.6667, 0.1256], ["N", 0.3333, 1.0, 0.1256], ["N", 0.1667, 0.1667, 0.1256], ["N", 0.3333, 0.5, 0.1256], ["N", 0.5, 0.8333, 0.1256], ["N", 0.5, 0.3333, 0.1256], ["N", 0.6667, 0.6667, 0.1256], ["N", 0.8333, 1.0, 0.1256], ["N", 0.6667, 0.1667, 0.1256], ["N", 0.8333, 0.5, 0.1256], ["N", 0.0, 0.8333, 0.1256], ["N", 1.0, 0.3333, 0.1256], ["Ga", 0.1667, 0.6667, 0.1677], ["Ga", 0.3333, 1.0, 0.1677], ["Ga", 0.1667, 0.1667, 0.1677], ["Ga", 0.3333, 0.5, 0.1677], ["Ga", 0.5, 0.8333, 0.1677], ["Ga", 0.5, 0.3333, 0.1677], ["Ga", 0.6667, 0.6667, 0.1677], ["Ga", 0.8333, 1.0, 0.1677], ["Ga", 0.6667, 0.1667, 0.1677], ["Ga", 0.8333, 0.5, 0.1677], ["Ga", 0.0, 0.8333, 0.1677], ["Ga", 1.0, 0.3333, 0.1677], ["N", 0.0, 0.5, 0.1815], ["N", 0.1667, 0.8333, 0.1815], ["N", 0.0, 0.0, 0.1815], ["N", 0.1667, 0.3333, 0.1815], ["N", 0.3333, 0.6667, 0.1815], ["N", 0.3333, 0.1667, 0.1815], ["N", 0.5, 0.5, 0.1815], ["N", 0.6667, 0.8333, 0.1815], ["N", 0.5, 0.0, 0.1815], ["N", 0.6667, 0.3333, 0.1815], ["N", 0.8333, 0.6667, 0.1815], ["N", 0.8333, 0.1667, 0.1815], ["Ga", 0.0, 0.5, 0.2236], ["Ga", 0.1667, 0.8333, 0.2236], ["Ga", 0.0, 0.0, 0.2236], ["Ga", 0.1667, 0.3333, 0.2236], ["Ga", 0.3333, 0.6667, 0.2236], ["Ga", 0.3333, 0.1667, 0.2236], ["Ga", 0.5, 0.5, 0.2236], ["Ga", 0.6667, 0.8333, 0.2236], ["Ga", 0.5, 0.0, 0.2236], ["Ga", 0.6667, 0.3333, 0.2236], ["Ga", 0.8333, 0.6667, 0.2236], ["Ga", 0.8333, 0.1667, 0.2236], ["N", 0.1667, 0.6667, 0.2374], ["N", 0.3333, 1.0, 0.2374], ["N", 0.1667, 0.1667, 0.2374], ["N", 0.3333, 0.5, 0.2374], ["N", 0.5, 0.8333, 0.2374], ["N", 0.5, 0.3333, 0.2374], ["N", 0.6667, 0.6667, 0.2374], ["N", 0.8333, 1.0, 0.2374], ["N", 0.6667, 0.1667, 0.2374], ["N", 0.8333, 0.5, 0.2374], ["N", 0.0, 0.8333, 0.2374], ["N", 1.0, 0.3333, 0.2374], ["H", 0.3333, 1.0, 0.2593], ["H", 0.1667, 0.1667, 0.2593], ["H", 0.3333, 0.5, 0.2593], ["H", 0.5, 0.8333, 0.2593], ["H", 0.6667, 0.6667, 0.2593], ["H", 0.6667, 0.1667, 0.2593], ["H", 0.8333, 0.5, 0.2593], ["H", 0.0, 0.8333, 0.2593], ["H", 1.0, 0.3333, 0.2593], ["Ta", 0.291, 0.2801, 0.9365], ["Ta", 0.3194, 0.9945, 0.668], ["O", 0.6158, 0.7664, 0.9613], ["Ta", 0.142, 0.1774, 0.6686], ["N", 0.0033, 0.1926, 0.6896], ["N", 0.6882, 0.2224, 0.8468], ["N", 0.2633, 0.9024, 0.7975], ["N", 0.3041, 0.8508, 0.9128], ["O", 0.4829, 0.8118, 0.8002], ["Ta", 0.8652, 0.882, 0.7493], ["O", 0.1848, 0.333, 0.6427], ["O", 0.2244, 0.4779, 0.761], ["O", 0.2803, 0.1235, 0.9143], ["N", 0.9776, 0.367, 0.7346], ["O", 0.0439, 0.6956, 0.8692], ["O", 0.3968, 0.7388, 0.7419], ["Ta", 0.9184, 0.0921, 0.9292], ["O", 0.9425, 0.5975, 0.6996], ["O", 0.1951, 0.5445, 0.8899], ["O", 0.0215, 0.5996, 0.9295], ["Mg", 0.4919, 0.6797, 0.7709], ["O", 0.4942, 0.5372, 0.7975], ["N", 0.3711, 0.8564, 0.8548], ["Ta", 0.6762, 0.1905, 0.9368], ["Ta", 0.6796, 0.5147, 0.9399], ["O", 0.9688, 0.721, 0.8138], ["O", 0.6051, 0.1213, 0.7879], ["O", 0.8335, 0.7744, 0.8627], ["O", 0.2975, 0.3943, 0.8482], ["N", 0.5034, 0.753, 0.904], ["Ta", 0.3186, 0.777, 0.8181], ["N", 0.9983, 0.5206, 0.6468], ["Ta", 0.4212, 0.0927, 0.7857], ["O", 0.008, 0.0316, 0.6442], ["Ta", 0.6349, 0.6497, 0.7064], ["Mg", 0.8947, 0.5353, 0.7428], ["O", 0.4907, 0.1697, 0.6849], ["N", 0.7, 0.5, 0.824], ["O", 0.8193, 0.091, 0.82], ["N", 0.484, 0.0057, 0.6448], ["O", 0.8565, 0.6966, 0.7598], ["Mg", 0.6763, 0.9772, 0.7917], ["N", 0.649, 0.4896, 0.6896], ["O", 0.6469, 0.3471, 0.9186], ["O", 0.8129, 0.174, 0.9084], ["N", 0.0647, 0.9445, 0.7578], ["Ta", 0.1389, 0.6747, 0.9008], ["N", 0.5184, 0.0502, 0.9585], ["Mg", 0.2198, 0.0848, 0.7322], ["O", 0.4795, 0.3193, 0.8647], ["Ta", 0.1979, 0.3811, 0.8816], ["O", 0.819, 0.6399, 0.9633], ["O", 0.8353, 0.6534, 0.6435], ["O", 0.1811, 0.844, 0.6427], ["O", 0.3315, 0.6305, 0.9589], ["Ta", 0.623, 0.2982, 0.8766], ["O", 0.088, 0.2748, 0.7964], ["O", 0.8935, 0.3881, 0.809], ["Ta", 0.4821, 0.9113, 0.887], ["Ta", 0.4944, 0.455, 0.8319], ["Ta", 0.6718, 0.7798, 0.8816], ["O", 0.36, 0.1867, 0.9636], ["O", 0.1961, 0.0486, 0.6895], ["Ta", 0.0554, 0.3909, 0.8214], ["O", 0.7221, 0.3491, 0.9644], ["O", 0.9068, 0.0784, 0.7537], ["O", 0.7852, 0.4838, 0.876], ["N", 0.7986, 0.8336, 0.7093], ["N", 0.3219, 0.6693, 0.6438], ["N", 0.4784, 0.2645, 0.8064], ["O", 0.4947, 0.6609, 0.6874], ["O", 0.1796, 0.3105, 0.9625], ["O", 0.6787, 0.8534, 0.6444], ["O", 0.5709, 0.5909, 0.7426], ["Ta", 0.8716, 0.6422, 0.8488], ["O", 0.7949, 0.1657, 0.6417], ["Ta", 0.1761, 0.6637, 0.6649], ["O", 0.3254, 0.159, 0.6423], ["O", 0.6631, 0.6337, 0.9135], ["Ta", 0.6535, 0.1419, 0.6674], ["Mg", 0.672, 0.5646, 0.7766], ["O", 0.3333, 0.3297, 0.6855], ["Ta", 0.9878, 0.3581, 0.6953], ["N", 0.0089, 0.2979, 0.8599], ["Mg", 0.8217, 0.9726, 0.6735], ["Ta", 0.2165, 0.606, 0.7372], ["Ta", 0.0648, 0.2654, 0.7558], ["Ta", 0.8021, 0.1414, 0.8557], ["O", 0.1941, 0.241, 0.7381], ["N", 0.3527, 0.4402, 0.9117], ["N", 0.101, 0.6715, 0.7551], ["Ta", 0.342, 0.0129, 0.9356], ["O", 0.6581, 0.0067, 0.6889], ["O", 0.6557, 0.3402, 0.6432], ["N", 0.1892, 0.5812, 0.8224], ["O", 0.5642, 0.6207, 0.8556], ["O", 0.0983, 0.2151, 0.9101], ["O", 0.3901, 0.1148, 0.7487], ["Mg", 0.3364, 0.5049, 0.6657], ["Ta", 0.83, 0.518, 0.6682], ["O", 0.813, 0.1455, 0.9597], ["O", 0.7107, 0.8304, 0.7744], ["Ta", 0.6901, 0.3347, 0.8046], ["O", 0.2031, 0.8998, 0.9619], ["N", 0.5045, 0.4686, 0.9584], ["Ta", 0.473, 0.6321, 0.9367], ["N", 0.5421, 0.1079, 0.9023], ["O", 0.7292, 0.4166, 0.7678], ["N", 0.6683, 0.9435, 0.8679], ["O", 0.7968, 0.3244, 0.6864], ["O", 0.2874, 0.8381, 0.6903], ["Mg", 0.5132, 0.8262, 0.6656], ["O", 0.9809, 0.0284, 0.9602], ["Ta", 0.0724, 0.7985, 0.7783], ["O", 0.8277, 0.9297, 0.9094], ["O", 0.4809, 0.4677, 0.6411], ["N", 0.1781, 0.5345, 0.6945], ["Ta", 0.4963, 0.3447, 0.6683]]}, "definitions": "The barrier for holes is the channel's valence edge less the insulator's, and that for electrons is the insulator's conduction edge less the channel's. By our own rule, the glass's valence edge passes over one filled level for every 20 anions, which in oxides usually puts it 0.2 to 0.7 eV under the highest, and with nitrogen can put it further. Its conduction edge passes over up to as many empty levels that are spread over fewer than ten atoms.", "run_times": ["r²SCAN and HSE06 on the channel's crystal (4 atoms): 11 s on 16 vCPUs (Intel Xeon).", "melt, quench and vibrations of the glass with PET-MAD, 6 runs (102 atoms): 1,471 to 2,422 s each on 4 vCPUs (AMD EPYC, Intel Xeon).", "r²SCAN relaxation of the glass in the DFT code, 6 runs (102 atoms): 153 to 672 s each on 16 vCPUs (AMD EPYC, Intel Xeon).", "levels of the glass in the DFT code, once with HSE06 and twice with dielectric-dependent PBE0, 6 runs (102 atoms): 241 to 508 s each on 16 vCPUs (AMD EPYC, Intel Xeon).", "melt and quench of the insulator on the channel with PET-MAD, 10 runs (286 atoms): 893 to 1,789 s each on 16 vCPUs (AMD EPYC, Intel Xeon).", "r²SCAN relaxation of the stack in the DFT code, 10 runs (376 atoms): 402 to 567 s each on 16 vCPUs (AMD EPYC, Intel Xeon)."]}